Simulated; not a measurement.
{"formula": "YScO3", "space_group": "Imma", "property": "large polarons", "method": {"name": "r²SCAN, by Fröhlich's model and Feynman's solution of it, from the band masses, the Born charges and the vibrations at Γ", "program": "dft", "known_error": "In our tests on six simple semiconductors and halides, the electrons' coupling lay within 20% of the value that follows from measurements in five (listed by Devreese, arXiv:cond-mat/0004497) and was half of it in CuCl (whose measured phonon we took from memory), and holes, edges of d or f bands and compounds of Pb, Bi or Po weren't tested."}, "notes": ["Masses are in electron masses, at the polar phonons' energy from each band edge, and α is the Fröhlich coupling. The model leaves out short-range forces, which can trap a carrier whatever its α.", "The remaining notes are on the crystal's structure and ground state.", "The gap in r²SCAN is typically 20 to 30% too narrow, by our tests."], "caution": "Some of these results are doubtful; see the notes after them.", "structure": {"cell": {"a": 5.605, "b": 8.101, "c": 5.509}, "sites": [["Y", "4e", 0, 0.25, 0.4657], ["Sc", "4a", 0, 0, 0], ["O", "4e", 0, 0.25, 0.8648], ["O", "8g", 0.25, 0.0775, 0.25]], "relaxed_in": "r²SCAN", "starting_structure": "a calculated one from the Alexandria database"}, "values": {"electron_frohlich_coupling": null, "electron_polaron_binding_meV": null, "electron_polaron_mass_m_e": null, "hole_frohlich_coupling": null, "hole_polaron_binding_meV": null, "hole_polaron_mass_m_e": null, "mean_longitudinal_polar_phonon_meV": null}, "ground_state": {"method": "r²SCAN", "program": "dft", "energy_above_hull_meV_per_atom": 83, "magnetic_order": "none"}, "notes_on_the_results": {"notes": ["A vibration at Γ is imaginary, at 101i cm⁻¹, so the crystal would distort. That vibration's kinetic energy is 73% O and 24% Y.", "ε∞ is 4.34. What follows is for the undistorted crystal, and leaves out any vibration that stays imaginary with the long wave's own field. By the others, 1/ε∞ − 1/ε₀, as a mean over directions, is 0.280, which is over 1/ε∞, as it can be only in an unstable crystal. The longitudinal polar modes that screen most lie between 2 and 88 meV. One mean stands for them only roughly. Of all this, only ε∞ counts as a value.", "Electrons, at Γ: the conductivity mass is 0.75, and α uses ⟨√m⟩² = 0.75. Summed over the polar modes, α is 8.00, and with a mean phonon of 22 meV the length √(ħ/2mω) is 15.1 Å. The polaron is bound by 215 meV, and its mass is 45. With the band's anisotropy, the coupling is taken to add to the polaron's mass as α = 8.92 would in a round band. The polaron's binding and mass are unsure, since so strongly coupled a carrier may well trap itself and hop, which a large polaron's model doesn't describe. None of these numbers for the electrons counts as a value, since the crystal would distort.", "Holes, at Γ: the conductivity mass is 1.1, and α uses ⟨√m⟩² = 1.2. Summed over the polar modes, α is 8.65, and with a mean phonon of 26 meV the length √(ħ/2mω) is 11.1 Å. The polaron is bound by 277 meV, and its mass is 590. With the band's anisotropy, the coupling is taken to add to the polaron's mass as α = 13.80 would in a round band. By direction and band, the masses run from about 0.57 to 2.5 or more, so one mass stands for them only roughly. The polaron's binding and mass are unsure, since so strongly coupled a carrier may well trap itself and hop, which a large polaron's model doesn't describe. None of these numbers for the holes counts as a value, since the crystal would distort.", "The remaining notes are on the crystal's structure and ground state.", "Another structure of this formula, one from the Materials Project in space group Pnma, lies 67 meV per atom below the crystal."]}, "run_times": {"this_property": ["r²SCAN DFPT Γ-point phonons, permittivity and Born charges with their ground state (10 atoms, 72 k-points, further k-points of its own for the field's response): 14 s on 16 vCPUs (AMD EPYC).", "r²SCAN single point with band energies (10 atoms, 72 k-points, bands at 56 k-points): 9 s on 4 vCPUs (AMD EPYC).", "Together these used 4.3 vCPU-minutes."]}}